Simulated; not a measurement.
{"formula": "C14H15NO3", "space_group": "P2_1", "property": "relaxed structure and formation energy", "method": {"name": "r²SCAN+rVV10", "program": "dft", "known_error": "On molecular and organic crystals with hydrogen in our tests, none with a Hubbard U, it put 14 formation energies 0.1 eV per atom below their measured enthalpies, and made volumes 5% too small, on average. Its competing phases and elements may have used any of our builds. Put on one zero, their energies agreed within 0.13 meV per atom in nine of ten, but about one magnetic run in fifty ended in another state."}, "notes": ["The hull is built from a list of measured and predicted phases of these elements, in the same method. Most of those were relaxed by a learned potential and then loosely by DFT, which in a few left the potential's cell as it was.", "The formation energy leaves out zero-point energy, which matters with so much hydrogen.", "The cohesive energy is relative to free atoms, and not to free molecules.", "An organic compound can lie far above the hull and still keep, since its bonds change only over high barriers.", "The groups are judged by their atoms' distances, and leave out bonds to metals.", "A label such as C1 counts that element's sites, in the structure's order.", "The formation energy is relative to graphite, H₂ molecules, O₂ molecules and N₂ molecules.", "Our list of phases has no other structure of this formula, so none was compared.", "In a crystal of molecules, the gap in r²SCAN+rVV10 was typically 35 to 45% narrower than by G₀W₀ in our tests."], "values": {"formation_energy_eV_per_atom": -0.183, "energy_above_hull_meV_per_atom": 213, "cohesive_energy_eV_per_atom": 4.92, "band_gap_eV": 4.04, "gap_is_direct": false, "least_direct_gap_eV": 4.08, "density_g_per_cm3": 1.36, "volume_Å3_per_atom": 9.04, "magnetic_order": "none", "covalent_groups_of_non_metals_per_formula_unit": {"C14H15NO3": 1}, "dimensions_of_bonding": 0, "is_polar": true, "nearest_neighbours_Å": {"C–H": 1.08, "C–O": 1.22, "C–C": 1.35, "C–N": 1.4}, "neighbours": {"C1": "3 H at 1.09 Å and 1 C at 1.51 Å", "C2, C5, C6, C9, C11 and C13": "1 H at 1.08 to 1.09 Å and 2 C at 1.35 to 1.46 Å (C–C–C 108 to 121°)", "C3": "3 H at 1.09 Å and 1 O at 1.44 Å", "C4": "1 O at 1.43 Å, 1 N at 1.46 Å and 2 C at 1.51 Å", "C7": "1 O at 1.31 Å and 2 C at 1.35 and 1.51 Å", "C8": "2 H at 1.09 and 1.10 Å (109° apart), 1 O at 1.43 Å and 1 C at 1.56 Å (O–C–C 107°)", "C10": "3 C (1 at 1.39, 1 at 1.40 and 1 at 1.51 Å)", "C12": "1 H at 1.09 Å, 1 N at 1.46 Å and 2 C at 1.51 and 1.56 Å", "C14": "1 O at 1.22 Å, 1 N at 1.40 Å and 1 C at 1.46 Å", "H1, H2, H3, H4, H5, H6, H7, H8, H9, H10, H11, H12, H13, H14 and H15": "1 C at 1.08 to 1.10 Å", "O1 and O2": "2 C at 1.31 to 1.44 Å (107 to 116° apart)", "O3": "1 C at 1.22 Å", "N": "3 C (1 at 1.40 and 2 at 1.46 Å)"}, "lowest_mixture_of_other_formulas": [{"formula": "C", "share_of_atoms": 0.379}, {"formula": "CH4", "space_group": "I-43m", "share_of_atoms": 0.227, "formation_energy_eV_per_atom": -0.258, "structure_is_from": "the Materials Project"}, {"formula": "NH3·H2O", "space_group": "Pbca", "share_of_atoms": 0.212, "formation_energy_eV_per_atom": -0.675}, {"formula": "H2O", "space_group": "R-3", "share_of_atoms": 0.182, "formation_energy_eV_per_atom": -1.067, "structure_is_from": "the Materials Project"}], "energy_above_that_mixture_meV_per_atom": 213}, "structure": {"cell": {"a": 7.696, "b": 5.723, "c": 13.669, "beta": 97.54}, "sites": [["C", "2a", 0.019, 0, 0.2695], ["C", "2a", 0.1761, 0.1294, 0.9615], ["C", "2a", 0.1847, 0.0674, 0.5783], ["C", "2a", 0.1937, 0.9035, 0.3156], ["C", "2a", 0.2124, 0.9777, 0.8873], ["C", "2a", 0.2277, 0.0733, 0.06], ["C", "2a", 0.2488, 0.9912, 0.4192], ["C", "2a", 0.256, 0.5883, 0.2225], ["C", "2a", 0.2998, 0.7685, 0.9123], ["C", "2a", 0.3159, 0.8656, 0.0857], ["C", "2a", 0.3512, 0.7132, 0.011], ["C", "2a", 0.3693, 0.7954, 0.192], ["C", "2a", 0.4122, 0.0816, 0.4281], ["C", "2a", 0.4784, 0.0507, 0.3337], ["H", "2a", 0.0118, 0.4385, 0.8062], ["H", "2a", 0.0241, 0.1907, 0.2683], ["H", "2a", 0.0852, 0.449, 0.6884], ["H", "2a", 0.0699, 1.052, 0.6164], ["H", "2a", 0.1084, 0.2934, 0.944], ["H", "2a", 0.1736, 1.0216, 0.8103], ["H", "2a", 0.1434, 0.5594, 0.166], ["H", "2a", 0.2208, 0.2506, 0.5718], ["H", "2a", 0.1994, 0.1922, 0.1173], ["H", "2a", 0.2932, 0.9654, 0.6162], ["H", "2a", 0.3294, 0.651, 0.8544], ["H", "2a", 0.3305, 0.4266, 0.2347], ["H", "2a", 0.4207, 0.551, 0.0298], ["H", "2a", 0.4893, 0.1555, 0.4923], ["H", "2a", 0.5086, 0.7497, 0.2024], ["O", "2a", 0.1333, 0.9713, 0.4814], ["O", "2a", 0.1986, 0.6533, 0.314], ["O", "2a", 0.3728, 0.5831, 0.6859], ["N", "2a", 0.3402, 0.973, 0.2645]], "relaxed_in": "r²SCAN+rVV10", "before_relaxation": {"source": "a measured one from the Crystallography Open Database", "space_group": "P2_1", "cell": {"a": 7.824, "b": 5.903, "c": 13.711, "beta": 96.6}, "sites": [["C", "2a", 0.0245, 0, 0.27], ["C", "2a", 0.1749, 0.1036, 0.9614], ["C", "2a", 0.1766, 0.0231, 0.5769], ["C", "2a", 0.1932, 0.8931, 0.3128], ["C", "2a", 0.2092, 0.9561, 0.8893], ["C", "2a", 0.2278, 0.0541, 0.0584], ["C", "2a", 0.2465, 0.9646, 0.4167], ["C", "2a", 0.2767, 0.5875, 0.2267], ["C", "2a", 0.2959, 0.7582, 0.9144], ["C", "2a", 0.3146, 0.8548, 0.0858], ["C", "2a", 0.3483, 0.7064, 0.0106], ["C", "2a", 0.3721, 0.7931, 0.1903], ["C", "2a", 0.4056, 0.0472, 0.4268], ["C", "2a", 0.4738, 0.0287, 0.3348], ["H", "2a", 0.0033, 0.4506, 0.7966], ["H", "2a", 0.0355, 0.1619, 0.2716], ["H", "2a", 0.0654, 0.455, 0.6919], ["H", "2a", 0.084, 0.9973, 0.6158], ["H", "2a", 0.1158, 0.2374, 0.9449], ["H", "2a", 0.1741, 0.9893, 0.8238], ["H", "2a", 0.1977, 0.5266, 0.1734], ["H", "2a", 0.1999, 0.1825, 0.5745], ["H", "2a", 0.2048, 0.1567, 0.1066], ["H", "2a", 0.2777, 0.9451, 0.6058], ["H", "2a", 0.3193, 0.658, 0.8653], ["H", "2a", 0.3586, 0.47, 0.2491], ["H", "2a", 0.4067, 0.5716, 0.026], ["H", "2a", 0.463, 0.1071, 0.4842], ["H", "2a", 0.4956, 0.7598, 0.197], ["O", "2a", 0.1287, 0.9391, 0.4783], ["O", "2a", 0.1876, 0.6536, 0.3023], ["O", "2a", 0.3784, 0.5599, 0.6847], ["N", "2a", 0.3399, 0.9636, 0.2626]]}}, "measured": ["Measured at 173 K: a = 7.824 Å, b = 5.903 Å, c = 13.711 Å and β = 96.60° (Zheng et al., Acta Crystallographica E, 2009; COD 2220658). The relaxed volume is 5.1% smaller. In the measured cell, the relaxed fractional coordinates put every atom but H within 0.20 Å of its measured place, and every H within 0.46 Å. A measured place of H is often rough, above all where it was found with X-rays, which hardly see H and put it too near the atom that it is bonded to. One C atom's nearest C in the measured crystal lies at 1.43 Å, and in the relaxed one those two lie 1.46 Å apart. Either the calculation or the measurement may be at fault, since published coordinates are often much less sure than the cell."], "notes_on_the_results": {"notes": ["DFT reaches this structure both by itself and after a learned potential has taken the relaxation's first steps. No distortion of lower symmetry was looked for, except any that an order of spins or orbitals brings, so the crystal may be unstable against one.", "Its volume ends 5% smaller than in the measured structure from which it began. The calculation leaves out thermal and zero-point expansion.", "The strongest bonds, judged by their lengths, form separate C₁₄H₁₅O₃N groups, and the shortest contact between those is H–H at 2.10 Å. Between atoms other than H it is C–O at 3.19 Å.", "No moments survive from a start with parallel spins.", "The band gap is indirect, from the zone-boundary point k = (0, 0, 0.5) to the zone-boundary point k = (0.5, 0, −0.5). The least direct gap lies at the zone-boundary point k = (0, 0, 0.5). Here k is in the reciprocal axes of the conventional cell."]}, "run_times": {"relaxation_and_ground_state": ["The learned potential PET-MAD, first guess at the structure, which DFT may not use (66 atoms): 74 s on 4 vCPUs (AMD EPYC).", "r²SCAN+rVV10 single point, 2 runs (66 atoms, 18 k-points, spin-polarised): 25 s each on 16 vCPUs (Intel Xeon).", "r²SCAN+rVV10 relaxation, 3 runs (66 atoms): from 20 s (12 k-points, 14 steps) to 55 s (18 k-points, 14 steps) on 16 vCPUs, summing to 1.8 min.", "r²SCAN+rVV10 single point with band energies, 3 runs (66 atoms, 18 k-points): from 10 s (bands at 14 k-points) to 79 s (bands at 56 k-points) on 16 vCPUs, summing to 2.5 min.", "Together these used 85 vCPU-minutes."]}}